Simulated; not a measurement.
{"material": "A free film of tetragonal (P4₂/nmc) HfO2 with (110) faces, 6 layers of cations thick, at its crystal's own lattice, with 1 × (O added as a peroxide) on each face of the cell", "series": ["A free film of tetragonal (P4₂/nmc) HfO2 with (110) faces, 6 layers of cations thick, at its crystal's own lattice, with both faces ended alike. What changes is the ending.", "A free film of HfO2 with faces that come from the fluorite cube's {100}, 6 layers of cations thick, at its crystal's own lattice, with 1 × (O added as a peroxide) on each face of the cell. What changes is the phase and its face.", "A free film of a compound in the phase tetragonal (P4₂/nmc) with (110) faces, 6 layers of cations thick, at its crystal's own lattice, with 1 × (O added as a peroxide) on each face of the cell. What changes is the compound.", "A free film of tetragonal (P4₂/nmc) HfO2 with (110) faces, 6 layers of cations thick, at its crystal's own lattice, with n × (O added as a peroxide) on each face of the cell. What changes is the number n."], "method": "Plane-wave PAW DFT in VASP 6.6.1, with static nuclei and a 600 eV cutoff, on a neutral periodic film of Hf12O26 with 14 Å of vacuum and a dipole correction. It was cut from the crystal's r²SCAN+rVV10 structure (indexed on a cell of 3.565, 3.565 and 5.157 Å at 90.0°, 90.0° and 90.0°), with a face of 5.042 × 5.157 Å at 90.0°. Energies are on a 2×2 k-mesh that is shifted off Γ. Levels are on a 2×2 one with Γ, which can miss a band's edge, and so are HSE06's energies, as differences from r²SCAN+rVV10's. One-shot HSE06 is HSE06's energy and levels on r²SCAN+rVV10's orbitals, without self-consistency. There is no vibrational energy, substrate or electrode. The learned potential PET-MAD, with an electrostatic term of ours, relaxed 369 arrangements of a face on 1 cut of the crystal, with the inside held, and then 52 whole films. It also relaxed 2 starts made from the forms that like films take at another thickness or strain, in a smaller cell or in a like compound. With steps from PET-MAD, r²SCAN+rVV10 relaxed 2 structures, and this is the lowest that keeps the phase. The others ended -1.91 eV from it. No larger cell was searched, and no other phase unless this film or a like one fell into it. Every atom was free, with no symmetry. The other functionals' values are single points on that structure and on its crystal's. By our own marks, a film keeps its phase if at most a twentieth of its middle layers' bonds break, as few are new, and as vectors they lie within 0.3 Å of the crystal's on average, and keep 40% of the differences between their lengths. A bond that moves by over 1.2 Å counts as broken.", "known_errors": ["We have no measured energy for this sort of ending.", "The crystals' ionisation energies in HSE06, one-shot or self-consistent, against 9 from photoemission on oxides and GaN: 7% off on average (our mark is 10%), and 3 are too large in size; the changes between them are 71% off (mark 50%), and 24 of 27 go the right way. This missed our marks.", "A search with twice the effort, from another seed, found a lower form, by over 0.02 J/m², in 3 of 34 films with an ending or moved ions that keep their phase. The largest gain was 0.09 J/m², or 8% of their mean surface energy.", "The records give the forms so found, but a film with no such start may have missed as much.", "In PBEsol, Quantum ESPRESSO's energies for each area differ from VASP's by 1.1% on average, in 82 of our bare films.", "On average over the 348 of our bare HfO2 films that had both, one-shot HSE06 differs from self-consistent HSE06 by 0.3% in the energy for each area, +0.05 eV (+0.6%) in the ionisation energy and +0.13 eV (+2.5%) in the gap.", "Another code, our DFT code, with its own PAW files, puts the polar, antipolar and tetragonal crystals' r²SCAN+rVV10 energies over the monoclinic's within 2.1 meV per cation of VASP's, and within 3.5%."], "doubts": ["Some of these results are doubtful; see the notes after them."], "thickness_at_the_crystal's_density_nm": 1.51, "r²SCAN+rVV10_phase": "Of the 48 bonds that its middle has as cut, it has broken 2, and it has made 0 new. As vectors they lie 0.18 Å from the crystal's, and have 101% of the differences between their lengths. The coordination there is 6.6. So it keeps its phase. It is only metastable, as another film that was found lies 1.91 eV a cell (159 meV per cation) lower in r²SCAN+rVV10, at the same lattice. Of the 48 bonds that that one's middle has as cut, it has broken 6, and it has made 0 new. As vectors they lie 0.73 Å from the crystal's, and have -39% of the differences between their lengths. The coordination there is 6.6. So it has left its phase, as it was cut. Of the compound's crystals that we calculated, each turned and strained to fit, the nearest to its middle is monoclinic (P2₁/c), with the atoms a root-mean-square 0.19 Å off, and the next is non-polar orthorhombic (Pbcn), at 0.33 Å. That is no close fit.", "energies": {"about": "The film's energy over that of its crystal and the gases, for the area of its two faces, so it's their mean. The cell takes up 1 O2, as free molecules at 0 K.", "surface_energy_J_per_m2": {"r²SCAN+rVV10": 2.133, "r²SCAN": 1.924, "PBEsol": 1.767, "LDA": 1.901, "one-shot HSE06": 1.894, "HSE06": 1.889, "spread_as_percent_of_the_main_value": 17}, "the_compound's_usual_phase": "monoclinic (P2₁/c)", "the_film's_energy_over_that_phase's_crystal_and_the_gases_meV_per_cation": {"r²SCAN+rVV10": 704.8, "r²SCAN": 667.9, "PBEsol": 612.8, "LDA": 628.7, "one-shot HSE06": 667.9, "HSE06": 665.7}, "its_own_crystal's_part_of_that_meV_per_cation": {"r²SCAN+rVV10": 127.8, "r²SCAN": 147.5, "PBEsol": 134.8, "LDA": 114.6, "one-shot HSE06": 155.5, "HSE06": 154.7}, "coverage": "3.85 × (O added as a peroxide) per nm²", "energy_of_the_change_from_the_bare_film_eV": {"for": "each (O added as a peroxide)", "r²SCAN+rVV10": -0.248, "r²SCAN": -0.124, "PBEsol": -0.255, "LDA": -0.572, "one-shot HSE06": 0.046, "HSE06": 0.044, "methods_agree_on_the_sign": "no"}}, "r²SCAN+rVV10_stress": {"about": "The film's stress beyond its crystal's, as the mean of its two faces. It's positive where a face would shrink, and x is along the cell's first axis.", "surface_stress_N_per_m": {"xx": 3.54, "yy": 5.25, "xy": 0.07}}, "levels_eV": {"the_top's_vacuum_over_the_bottom's": {"r²SCAN+rVV10": 0.0, "r²SCAN": 0.0, "PBEsol": 0.0, "LDA": 0.0, "HSE06": 0.0}, "about_the_edges": "Against the vacuum beside each face. The film's own edges are its last filled and first empty levels, wherever in the film they lie. The crystal's edges are those of the bulk, placed by the mean potential at the middle layers' cations, so they leave out surface states and confinement.", "the_film's_own_edges": {"r²SCAN+rVV10": {"top": {"ionisation_energy": 7.41, "electron_affinity": 2.98}, "bottom": {"ionisation_energy": 7.41, "electron_affinity": 2.98}, "gap": 4.43}, "one-shot HSE06": {"top": {"ionisation_energy": 8.31, "electron_affinity": 2.5}, "bottom": {"ionisation_energy": 8.31, "electron_affinity": 2.5}, "gap": 5.82}, "HSE06": {"top": {"ionisation_energy": 8.3, "electron_affinity": 2.63}, "bottom": {"ionisation_energy": 8.3, "electron_affinity": 2.63}, "gap": 5.67}}, "the_crystal's_edges": {"r²SCAN+rVV10": {"top": {"ionisation_energy": 8.0, "electron_affinity": 2.84}, "bottom": {"ionisation_energy": 8.0, "electron_affinity": 2.83}, "gap": 5.17}, "one-shot HSE06": {"top": {"ionisation_energy": 8.72, "electron_affinity": 2.37}, "bottom": {"ionisation_energy": 8.71, "electron_affinity": 2.37}, "gap": 6.34}, "HSE06": {"top": {"ionisation_energy": 8.75, "electron_affinity": 2.51}, "bottom": {"ionisation_energy": 8.75, "electron_affinity": 2.51}, "gap": 6.24}}, "change_in_the_crystal's_ionisation_energy_from_the_bare_film_as_the_faces'_mean": {"r²SCAN+rVV10": -0.3, "one-shot HSE06": -0.3, "HSE06": -0.29, "methods_agree_on_the_sign": "yes"}, "a_triplet's_energy_over_this_state_in_r²SCAN+rVV10": "about 3.9. "}, "r²SCAN+rVV10_structure": {"about": "Coordinations are Hoppe's effective ones, with their weighted bond lengths. An anion's charge is Bader's, with its hydrogens'. A face's anions are those down to 1.2 Å under its outer layer of cations.", "space_group_within_0.05_A": "P2", "its_cut_leaves_two_like_faces": true, "the_crystal": {"coordination": 6.8, "bond_A": 2.143, "bader_charge_e": 2.67, "anions": ["8 O on 4 cations at 2.21 Å, -1.33 e"]}, "layers_of_cations_from_the_top": {"coordination": [6.0, 6.6, 6.6, 6.6, 6.6, 6.0], "bond_A": [2.115, 2.139, 2.139, 2.14, 2.139, 2.115], "bader_charge_e": [2.61, 2.67, 2.67, 2.67, 2.67, 2.61]}, "spacings_between_them_A": [2.56, 2.559, 2.525, 2.558, 2.561], "their_changes_from_the_crystal's_percent": [1.5, 1.5, 0.1, 1.4, 1.6], "each_face's_anions_and_any_foreign_ones_inside": {"top": ["1 O on 2 cations at 2.02 Å, -1.24 e", "2 O on 4 cations at 2.23 Å, -1.33 e", "2 O of a peroxide on 2 cations at 2.21 Å, -0.69 e"], "bottom": ["1 O on 2 cations at 2.03 Å, -1.24 e", "2 O on 4 cations at 2.23 Å, -1.33 e", "2 O of a peroxide on 2 cations at 2.21 Å, -0.69 e"]}, "cell_A": [[5.042, 0.0, 0.0], [0.0, 5.157, 0.0], [0.0, 0.0, 28.9]], "fractional_positions": {"O": "0.3838 0.1691 0.7582; 0.1721 0.3745 0.7576; 0.7721 0.7576 0.7501; 0.7713 0.2197 0.6859; 0.2450 0.7688 0.6859; 0.2761 0.2676 0.6705; 0.7171 0.6976 0.6620; 0.7235 0.2953 0.5941; 0.2354 0.7073 0.5925; 0.2291 0.2016 0.5856; 0.7109 0.8152 0.5789; 0.7505 0.6759 0.5001; 0.2504 0.2914 0.5001; 0.2500 0.7824 0.4999; 0.7507 0.1977 0.4998; 0.7862 0.8110 0.4210; 0.2679 0.2000 0.4145; 0.2623 0.7056 0.4073; 0.7737 0.2917 0.4060; 0.7816 0.6949 0.3379; 0.2227 0.2650 0.3296; 0.2537 0.7662 0.3141; 0.7274 0.2171 0.3140; 0.7267 0.7549 0.2498; 0.3269 0.3718 0.2424; 0.1151 0.1662 0.2418", "Hf": "0.0303 0.0168 0.7248; 0.5216 0.5078 0.7168; 0.0070 0.4733 0.6335; 0.4923 0.9890 0.6309; 0.4945 0.4974 0.5458; 0.9971 0.9904 0.5415; 0.5031 0.9904 0.4583; 0.0041 0.4951 0.4543; 0.0062 0.9861 0.3691; 0.4916 0.4715 0.3665; 0.9772 0.5049 0.2832; 0.4686 0.0141 0.2752"}}, "notes_on_the_results": {"doubts": ["Any faces with which it leaves its phase are passed over, so its faces needn't be those that it has at other thicknesses.", "No barrier towards the lower film was calculated, so this one may only rest on a shoulder on the way there.", "The bare film keeps this phase only while its symmetry is held, and the ending's energy counts from that held film."]}, "run_times": ["a crystal's r²SCAN+rVV10 relaxation in VASP, with steps from PET-MAD, 6 runs (12 atoms): 264 to 519 s each on 8 vCPUs (AMD EPYC).", "a search of the faces with the learned potential PET-MAD, 5 runs (36 to 38 atoms): 171 to 581 s each on 16 vCPUs (AMD EPYC, Intel Xeon).", "a film's r²SCAN+rVV10 relaxation in VASP, with steps from PET-MAD, 16 runs (36 to 38 atoms): 389 to 2,230 s each on 16 vCPUs (AMD EPYC, Intel Xeon).", "relaxations with the learned potential PET-MAD, 5 runs (36 to 38 atoms): 54 to 121 s each on 8 vCPUs (AMD EPYC, Intel Xeon).", "a film's single points in VASP, in r²SCAN+rVV10, r²SCAN, PBEsol and the LDA, with Bader's charges by critic2, 2 runs (36 to 38 atoms): 396 to 549 s each on 16 vCPUs (AMD EPYC, Intel Xeon).", "a film's r²SCAN+rVV10 single point in VASP, as a triplet (38 atoms): 937 s on 16 vCPUs (AMD EPYC).", "a film's one-shot HSE06 single point in VASP, after one in r²SCAN+rVV10, 2 runs (36 to 38 atoms): 284 to 351 s each on 16 vCPUs (AMD EPYC).", "a film's HSE06 single point in VASP, after one in r²SCAN+rVV10, 2 runs (36 to 38 atoms): 1,329 to 1,906 s each on 32 vCPUs (AMD EPYC).", "a crystal's single points in VASP, in r²SCAN+rVV10, r²SCAN, PBEsol and the LDA, with Bader's charges by critic2, 2 runs (12 atoms): 212 to 288 s each on 8 vCPUs (AMD EPYC).", "a crystal's one-shot HSE06 single point in VASP, after one in r²SCAN+rVV10, 3 runs (12 atoms): 132 to 157 s each on 8 vCPUs (AMD EPYC).", "a crystal's HSE06 single point in VASP, after one in r²SCAN+rVV10 (12 atoms): 391 s on 16 vCPUs (Intel Xeon).", "a crystal's HSE06 single point in VASP, after one in r²SCAN+rVV10, 2 runs (12 atoms): 583 to 947 s each on 32 vCPUs (AMD EPYC).", "a crystal's r²SCAN+rVV10 relaxation in VASP, with steps from PET-MAD, 3 runs (12 to 24 atoms): 415 to 482 s each on 16 vCPUs (AMD EPYC).", "a crystal's single points in VASP, in r²SCAN+rVV10, r²SCAN, PBEsol and the LDA, with Bader's charges by critic2 (12 atoms): 176 s on 16 vCPUs (AMD EPYC).", "a molecule's r²SCAN+rVV10 relaxation in VASP, with steps from PET-MAD, and its single points in the other functionals (2 atoms): 832 s on 16 vCPUs (AMD EPYC)."]}